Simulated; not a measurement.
{"formula": "In2Se3", "space_group": "R-3c", "property": "lattice thermal conductivity", "of": {"temperature_K": 600}, "method": {"name": "the phonons' Boltzmann equation with three-phonon, four-phonon and isotope scattering but none by electrons, and wave-like tunnelling between branches, on forces from r²SCAN+rVV10", "program": "The DFT code, phono3py 4.13 and FourPhonon 1.3, with our own scripts for the force constants", "known_error": "In our test of r²SCAN near 300 K on 7 crystals with such strongly damped phonons, it was typically a factor of 1.4 from the measured value, and mostly too low. None of those was a metal or a magnet, or held hydrogen."}, "notes": ["The conductivity is a mean over directions, for the perfect lattice as it is at 0 K, whether or not that survives to this temperature.", "The force constants were fitted to the forces in 96 randomly displaced supercells, without the long-range forces of Born charges, which need a gap.", "The strongest bonds set the cubic forces' share, which says little of a loosely held atom.", "The carriers' medians are weighted by the heat that each mode carries, and that of the free path needn't be the product of the other two. These medians follow whichever modes still carry the heat, so more scattering can raise them.", "Branches are counted from the lowest at each wavevector.", "The phonons' mesh has 1,089 wavevectors, and a listed mode's share of the heat is that of all its equivalent wavevectors together. The modes nearest Γ also stand for the longer waves that the mesh misses, so their shares, and those of the lowest frequencies, depend on the mesh.", "Tunnelling between branches is in the conductivity, and is left out of the shares of the heat and of the medians.", "The heat capacity and the diffusivity too are the vibrations' alone.", "The supercells' electrons are smeared by 0.2 eV, which weakens any anomaly that comes from the Fermi surface.", "Wavevectors q are in the reciprocal axes of the conventional cell."], "caution": "Some of these results are doubtful; see the notes after them.", "structure": {"cell": {"a": 6.906, "c": 18.523}, "sites": [["In", "12c", 0, 0, 0.1454], ["Se", "18e", 0.2989, 0, 0.25]], "relaxed_in": "r²SCAN+rVV10", "starting_structure": "a calculated one from the Open Quantum Materials Database"}, "values": {"conductivity_W_per_m_K": 1.1, "conductivity_by_axis_W_per_m_K": {"a": 1.1, "b": 1.1, "c": 1.2}, "isotopically_pure_conductivity_W_per_m_K": 1.1, "conductivity_in_100_nm_grains_W_per_m_K": 0.93, "conductivity_by_axis_within_one_100_nm_grain_W_per_m_K": {"a": 0.91, "b": 0.91, "c": 0.96}, "frequency_below_which_heat_is_carried_in_100_nm_grains_cm-1": {"50%": 43, "90%": 121}, "percent_of_heat_by_the_lowest_three_branches_in_100_nm_grains": 55, "lattice_thermal_diffusivity_mm2_per_s": 0.69, "isochoric_heat_capacity_MJ_per_m3_K": 1.61, "heat_carriers": {"median_free_path_nm": 10, "median_speed_km_per_s": 1.8, "median_lifetime_ps": 4.9, "percent_of_heat_capacity_that_carries_half_the_heat": 0.91}, "frequency_below_which_heat_is_carried_cm-1": {"50%": 36, "90%": 108}, "percent_of_heat_by_frequency_cm-1": {"0 to 20": 14, "20 to 40": 41, "40 to 60": 15, "60 to 80": 11, "80 to 100": 7, "100 to 120": 4, "120 to 140": 3, "over 140": 5}, "percent_of_heat_by_branch": {"1": 13, "2": 24, "3": 27, "4": 4, "5": 1, "6": 3, "7 to 30": 28}, "modes_that_carry_the_most_heat": [{"branch": 3, "at": "q = (0, 0, 1/3)", "equivalent_wavevectors": 2, "frequency_cm-1": 23, "speed_km_per_s": 3.9, "lifetime_ps": 66, "percent_of_heat": 7.7}, {"branch": 3, "at": "q = (1/11, 0, 0)", "equivalent_wavevectors": 6, "frequency_cm-1": 21, "speed_km_per_s": 4.2, "lifetime_ps": 26, "percent_of_heat": 7.5}, {"branch": 3, "at": "q = (1/11, 0, 1/3)", "equivalent_wavevectors": 6, "frequency_cm-1": 30, "speed_km_per_s": 3.7, "lifetime_ps": 13, "percent_of_heat": 3.1}, {"branch": 2, "at": "q = (1/11, 0, 1/3)", "equivalent_wavevectors": 6, "frequency_cm-1": 16, "speed_km_per_s": 2.0, "lifetime_ps": 44, "percent_of_heat": 3.0}, {"branch": 2, "at": "q = (0, 1/11, 1/3)", "equivalent_wavevectors": 6, "frequency_cm-1": 16, "speed_km_per_s": 1.9, "lifetime_ps": 35, "percent_of_heat": 2.3}, {"branch": 2, "at": "q = (1/11, 0, 0)", "equivalent_wavevectors": 6, "frequency_cm-1": 10, "speed_km_per_s": 1.9, "lifetime_ps": 37, "percent_of_heat": 2.2}, {"branch": 3, "at": "q = (0, 1/11, 1/3)", "equivalent_wavevectors": 6, "frequency_cm-1": 30, "speed_km_per_s": 3.7, "lifetime_ps": 8.3, "percent_of_heat": 1.9}, {"branch": 3, "at": "q = (1/11, 1/11, 1/3)", "equivalent_wavevectors": 12, "frequency_cm-1": 41, "speed_km_per_s": 3.7, "lifetime_ps": 4.9, "percent_of_heat": 1.8}], "heat_capacity_weighted_anharmonic_linewidth_percent_of_frequency": 7.1, "cubic_forces_at_classical_thermal_displacements_percent_of_harmonic": 28, "four_phonon_percent_of_heat_carrying_phonons_scattering": 14, "tunnelling_percent_of_conductivity": 24}, "ground_state": {"method": "r²SCAN+rVV10", "program": "dft", "energy_above_hull_meV_per_atom": 23, "magnetic_order": "none"}, "notes_on_the_results": {"notes": ["In r²SCAN+rVV10 the crystal has no gap, or one of under 0.1 eV. Heat that electrons carry, which is most of a good metal's, is left out, and so is their scattering of phonons. In our test, InAs, InSb and black phosphorus, whose calculated gaps are under 0.1 eV, came within 13% of their measured conductivities. Cu, TiC and θ-TaN came within 15% of the lattice's part in published calculations that have that scattering, but W was 4 times as high. Al was about 2 to 3.5 times as high as published even without it. TiN, HfN, TaC and NbC, which were checked for their high values, were 4 to 9 times as high as published lattice parts.", "The conductivity would be 13% higher without four-phonon scattering, and 1% higher in the relaxation-time approximation.", "Our own correction for the longest sound waves, which phono3py's mesh samples poorly, gives 10% of the conductivity.", "The grains' walls are taken to scatter every phonon. The conductivity in grains includes 0.27 W/(m K) of tunnelling, which was calculated again with the walls' scattering added to the modes' widths. The values by axis within one grain include tunnelling.", "Tunnelling isn't calculated again for the mean values without four-phonon scattering and with one isotope of each element, but is held at 0.27 W/(m K).", "By the fitted force constants, the lowest optical mode at Γ is 49 cm⁻¹, moving the atoms mostly along c, with 75% of its kinetic energy on In and 25% on Se; and the lowest mode of the waves that double the cell, at q = (0, 1/2, 1), is 39 cm⁻¹, with 57% of its kinetic energy on In and 43% on Se. Under 40 cm⁻¹ the fit can be off by tens of cm⁻¹, and can hide a weak instability. A mode can be low because its atoms are heavy, so these shares needn't show which atom is held most loosely.", "At 600 K its phonons are strongly damped. Heat then also shifts their frequencies, which is left out, and can change the value by a third or more.", "A separate calculation of its harmonic spectrum, by frozen waves, found no imaginary mode at its own wavevectors.", "The remaining notes are on the crystal's structure and ground state.", "The crystal lies 23 meV per atom above another structure of this formula, one built by analogy with a form of In₂S₃, in space group I4_1/amd.", "Another structure of this formula, a measured one (COD 2106380) in space group P6_1, lies 18 meV per atom below the crystal.", "The ground state's bands, in r²SCAN+rVV10, touch or overlap only slightly, and that functional can close a real gap."]}, "run_times": {"this_property": ["Drawing of randomly displaced supercells: 1 s on 4 vCPUs (AMD EPYC).", "r²SCAN+rVV10 single point, 100 runs: from 9 s (30 atoms, 24 k-points) to 2.1 min (50 atoms, 36 k-points) on 16 vCPUs, summing to 60 min.", "phono3py and FourPhonon, phonon Boltzmann transport with three-phonon scattering and randomly sampled four-phonon processes, after a fit of force constants to given forces (10 atoms, 1,089 three-phonon q-points): 3.7 min on 16 vCPUs (AMD EPYC).", "Together these used 17 vCPU-hours."]}}